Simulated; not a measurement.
{"formula": "NbCuZnGa", "space_group": "Pmmm", "property": "Bader charges", "method": {"name": "r²SCAN, with Bader's analysis of the density", "program": "our DFT code", "known_error": "In our tests on over 100 crystals, our DFT code's and VASP's mean charges of an element differed by 0.01 e in the median, and by about 0.3 e at most, in perchlorates, where our DFT code's match a calculation with all the electrons."}, "notes": ["A Bader charge is not an oxidation state: in a salt it's usually smaller, and in an alloy it also counts how the atoms share the space.", "Our own script averages the atoms' charges, and gives any maximum of the density on a bond between two like atoms of a non-metal or metalloid to those atoms.", "Electrons between the atoms, as in an electride, count as an atom's unless the density has a maximum there."], "structure": {"cell": {"a": 3.784, "b": 3.839, "c": 3.999}, "sites": [["Nb", "1a", 0, 0, 0], ["Cu", "1g", 0, 0.5, 0.5], ["Zn", "1d", 0.5, 0, 0.5], ["Ga", "1f", 0.5, 0.5, 0]], "relaxed_in": "r²SCAN", "starting_structure": "a calculated one from the Alexandria database"}, "values": {"mean_charges_e": {"Nb": 0.89, "Cu": -0.4, "Zn": -0.16, "Ga": -0.33}, "mean_basin_volumes_Å3": {"Nb": 14.9, "Cu": 14.0, "Zn": 13.8, "Ga": 15.4}}, "ground_state": {"method": "r²SCAN", "program": "our DFT code", "energy_above_hull_meV_per_atom": 53, "magnetic_order": "none"}, "run_times": {"this_property": ["Our DFT code, r²SCAN single point with Bader charges (4 atoms, 3,718 k-points): 37 s on 4 vCPUs (AMD EPYC)."]}}